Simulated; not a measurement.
{"series": "Core levels of the products of the adsorption of compounds of S on Si₀.₅Ge₀.₅(100)-(2×1), with one H on each dimer atom", "what_changes": "the ligands", "about": "These values are gathered from the members' own records, and the series may have further members that aren't given here. A pair of members is compared in the methods that have both. The methods disagree on it if two put it in opposite orders, each by more than any stated margin, and it's otherwise too close to tell if one is within that margin. Signs are counted likewise. A percentage is null where the mean size is within the margin. Agreement between methods doesn't show that they're right.", "quantities": [{"quantity": "shift of the named atom's line from the free molecule's, in eV", "methods_and_checks": ["Plane-wave PAW DFT in VASP 6.6.1, as the difference of total energies with and without a core hole, corrected on a surface for the hole's periodic images. Each functional takes the same structure, which r²SCAN+rVV10 in our DFT code relaxed, mostly from a learned potential's proposal. Each element's binding energies are tied to one measured line, so the functionals' agreement on their size shows little, and it's their changes between members that test them. The runs have a frozen core, and on our test molecules r²SCAN's 2p shifts of Al, Si, P and S were on average 6 to 7% larger than all-electron PySCF's, by up to 0.6 eV, and some metals' were off by as large a share or more. A small shift whose initial- and final-state parts nearly cancel can be off by a larger one. A member with unlike atoms of an element gives the sort that its note names. Unless the quantity names an element, that atom can be of another element from one member to the next, as the one that binds comes first. Outside metals each face has its own zero, its vacuum level, so a change of binding energy between faces includes that of their potentials, and spectra wouldn't show it as it stands. Members can differ in their site and coverage, and their own records have the known errors."], "members": [{"member": "SOCl2", "note": "2p3/2 of Cl, bonded to Ge of the surface; counted from free SOCl2's Cl bonded to S; its sort is unchecked against measurements", "r²SCAN": -3.1, "HSE06": -3.14, "PBEsol": -3.09}, {"member": "SF4", "note": "2p3/2 of S in F3S, bonded to 3 F, and to Ge of the surface; counted from free SF4's S bonded to 4 F; its own record has a doubt; its sort is unchecked against measurements. Its energy was slow to settle, probably as electrons drifted into a level that the hole pulls down, so every functional's value may include some or all of that transfer.", "r²SCAN": -6.36, "HSE06": -6.46, "PBEsol": -6.2}, {"member": "SF6", "note": "1s of F, bonded to Si of the surface; counted from free SF6's F bonded to S; its sort is unchecked against measurements", "r²SCAN": -4.28, "HSE06": -4.4, "PBEsol": -4.3}], "agreement": {"margin": 0.1, "all methods": {"on_each_member's_sign": {"agree": 3, "disagree": 0}, "on_each_pair's_order": {"agree": 3, "disagree": 0}}, "HSE06 against r²SCAN": {"on_each_member's_sign": {"agree": 3, "disagree": 0}, "on_each_pair's_order": {"agree": 3, "disagree": 0}, "mean_difference": -0.0867, "mean_absolute_difference_as_percent_of_the_mean_size": 1.9, "mean_absolute_difference_in_changes_between_members_as_percent_of_their_mean_size": 2.5}, "PBEsol against r²SCAN": {"on_each_member's_sign": {"agree": 3, "disagree": 0}, "on_each_pair's_order": {"agree": 3, "disagree": 0}, "mean_difference": 0.05, "mean_absolute_difference_as_percent_of_the_mean_size": 1.4, "mean_absolute_difference_in_changes_between_members_as_percent_of_their_mean_size": 5.5}}}, {"quantity": "S 2p3/2 binding energy from the clean face's vacuum level, in eV", "methods_and_checks": ["Plane-wave PAW DFT in VASP 6.6.1, as the difference of total energies with and without a core hole, corrected on a surface for the hole's periodic images. Each functional takes the same structure, which r²SCAN+rVV10 in our DFT code relaxed, mostly from a learned potential's proposal. Each element's binding energies are tied to one measured line, so the functionals' agreement on their size shows little, and it's their changes between members that test them. The runs have a frozen core, and on our test molecules r²SCAN's 2p shifts of Al, Si, P and S were on average 6 to 7% larger than all-electron PySCF's, by up to 0.6 eV, and some metals' were off by as large a share or more. A small shift whose initial- and final-state parts nearly cancel can be off by a larger one. A member with unlike atoms of an element gives the sort that its note names. Unless the quantity names an element, that atom can be of another element from one member to the next, as the one that binds comes first. Outside metals each face has its own zero, its vacuum level, so a change of binding energy between faces includes that of their potentials, and spectra wouldn't show it as it stands. Members can differ in their site and coverage, and their own records have the known errors."], "members": [{"member": "SOCl2", "note": "2p3/2 of S in ClOS, bonded to O and Cl; its own record has a doubt; its sort is unchecked against measurements. Its energy was slow to settle, probably as electrons drifted into a level that the hole pulls down, so every functional's value may include some or all of that transfer.", "r²SCAN": 169.21, "HSE06": 169.4, "PBEsol": 169.12}, {"member": "SF4", "note": "2p3/2 of S in F3S, bonded to 3 F, and to Ge of the surface; its own record has a doubt; its sort is unchecked against measurements. Its energy was slow to settle, probably as electrons drifted into a level that the hole pulls down, so every functional's value may include some or all of that transfer.", "r²SCAN": 171.05, "HSE06": 171.3, "PBEsol": 170.85}, {"member": "SF6", "note": "2p3/2 of S in F4S (which has no bond to the surface), bonded to 4 F; its own record has a doubt; its sort is unchecked against measurements. Its energy was slow to settle, probably as electrons drifted into a level that the hole pulls down, so every functional's value may include some or all of that transfer.", "HSE06": 174.4, "PBEsol": 173.52}]}, {"quantity": "shift from the substrate's own line, of a surface atom that the species has changed, in eV", "methods_and_checks": ["Plane-wave PAW DFT in VASP 6.6.1, as the difference of total energies with and without a core hole, corrected on a surface for the hole's periodic images. Each functional takes the same structure, which r²SCAN+rVV10 in our DFT code relaxed, mostly from a learned potential's proposal. Each element's binding energies are tied to one measured line, so the functionals' agreement on their size shows little, and it's their changes between members that test them. The runs have a frozen core, and on our test molecules r²SCAN's 2p shifts of Al, Si, P and S were on average 6 to 7% larger than all-electron PySCF's, by up to 0.6 eV, and some metals' were off by as large a share or more. A small shift whose initial- and final-state parts nearly cancel can be off by a larger one. A member with unlike atoms of an element gives the sort that its note names. Unless the quantity names an element, that atom can be of another element from one member to the next, as the one that binds comes first. Outside metals each face has its own zero, its vacuum level, so a change of binding energy between faces includes that of their potentials, and spectra wouldn't show it as it stands. Members can differ in their site and coverage, and their own records have the known errors."], "members": [{"member": "SOCl2", "note": "2p3/2 of surface Si bonded to H, Si and Ge, and to O of the species; its sort is unchecked against measurements", "r²SCAN": 0.99, "HSE06": 0.99, "PBEsol": 0.84}, {"member": "SF4", "note": "2p3/2 of surface Si bonded to H, Si and Ge, and to F of the species; its sort is unchecked against measurements", "r²SCAN": 1.28, "HSE06": 1.27, "PBEsol": 1.11}, {"member": "SF6", "note": "2p3/2 of surface Si bonded to Si and Ge, and to 2 F of the species; its sort is unchecked against measurements", "r²SCAN": 2.26, "HSE06": 2.28, "PBEsol": 2.02}], "agreement": {"margin": 0.1, "all methods": {"on_each_member's_sign": {"agree": 3, "disagree": 0}, "on_each_pair's_order": {"agree": 3, "disagree": 0}}, "HSE06 against r²SCAN": {"on_each_member's_sign": {"agree": 3, "disagree": 0}, "on_each_pair's_order": {"agree": 3, "disagree": 0}, "mean_difference": 0.00333, "mean_absolute_difference_as_percent_of_the_mean_size": 0.7, "mean_absolute_difference_in_changes_between_members_as_percent_of_their_mean_size": 2.4}, "PBEsol against r²SCAN": {"on_each_member's_sign": {"agree": 3, "disagree": 0}, "on_each_pair's_order": {"agree": 3, "disagree": 0}, "mean_difference": -0.187, "mean_absolute_difference_as_percent_of_the_mean_size": 12.4, "mean_absolute_difference_in_changes_between_members_as_percent_of_their_mean_size": 7.1}}}, {"quantity": "F 1s binding energy from the clean face's vacuum level, in eV", "methods_and_checks": ["Plane-wave PAW DFT in VASP 6.6.1, as the difference of total energies with and without a core hole, corrected on a surface for the hole's periodic images. Each functional takes the same structure, which r²SCAN+rVV10 in our DFT code relaxed, mostly from a learned potential's proposal. Each element's binding energies are tied to one measured line, so the functionals' agreement on their size shows little, and it's their changes between members that test them. The runs have a frozen core, and on our test molecules r²SCAN's 2p shifts of Al, Si, P and S were on average 6 to 7% larger than all-electron PySCF's, by up to 0.6 eV, and some metals' were off by as large a share or more. A small shift whose initial- and final-state parts nearly cancel can be off by a larger one. A member with unlike atoms of an element gives the sort that its note names. Unless the quantity names an element, that atom can be of another element from one member to the next, as the one that binds comes first. Outside metals each face has its own zero, its vacuum level, so a change of binding energy between faces includes that of their potentials, and spectra wouldn't show it as it stands. Members can differ in their site and coverage, and their own records have the known errors."], "members": [{"member": "SF4", "note": "1s of F, bonded to Si of the surface; its sort is unchecked against measurements", "r²SCAN": 690.27, "HSE06": 690.14, "PBEsol": 690.18}, {"member": "SF6", "note": "1s of F, bonded to Si of the surface; its sort is unchecked against measurements", "r²SCAN": 690.6, "HSE06": 690.49, "PBEsol": 690.49}], "agreement": {"margin": 0.1, "all methods": {"on_each_member's_sign": {"agree": 2, "disagree": 0}, "on_each_pair's_order": {"agree": 1, "disagree": 0}}, "HSE06 against r²SCAN": {"on_each_member's_sign": {"agree": 2, "disagree": 0}, "on_each_pair's_order": {"agree": 1, "disagree": 0}, "mean_difference": -0.12, "mean_absolute_difference_as_percent_of_the_mean_size": 0.0, "mean_absolute_difference_in_changes_between_members_as_percent_of_their_mean_size": 6.1}, "PBEsol against r²SCAN": {"on_each_member's_sign": {"agree": 2, "disagree": 0}, "on_each_pair's_order": {"agree": 1, "disagree": 0}, "mean_difference": -0.1, "mean_absolute_difference_as_percent_of_the_mean_size": 0.0, "mean_absolute_difference_in_changes_between_members_as_percent_of_their_mean_size": 6.1}}}]}